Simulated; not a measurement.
{"formula": "Na2Be4(B2O5)(BO3)2", "space_group": "P1", "property": "relaxed structure and ground state", "method": {"name": "r²SCAN+D4", "program": "dft", "in_general": "The crystal is relaxed with density functional theory in a plane-wave PAW code, using r²SCAN+D4, with spin. That is r²SCAN, a meta-GGA functional, with the D4 correction for dispersion forces. DFT starts from a learned potential's guess (PET-MAD or PET-OMat) where that lies near the starting structure, and from the starting structure too where the guess goes far. A few collinear magnetic orders are tried wherever a moment survives, and the relaxation keeps the starting symmetry unless such an order lowers it. All this is at 0 K, for perfectly ordered crystals, without zero-point energy, spin–orbit coupling or a Hubbard U. D4 adds an attraction between pairs of atoms, whose strength goes by their elements, their numbers of neighbours and their estimated charges, and a term for triples. For many elements the pairs' strength can change abruptly with the number of neighbours, which put steps of up to 40 meV per atom in the energies of their measured crystals as we scaled the cells. Such steps turned up with Be, Na, Mg, K, Ca, Cr, Mn, Fe, Co, Ni, Rb, Sr, Tc, Ru, Pd, In, Sn, Cs, Ba, Eu, Re, Os, Tl and Pb, though seldom with some of them. Smaller ones, of up to about 7 meV per atom, also turned up with some of the other elements, most often Mo and W."}, "notes": ["The dispersion term of r²SCAN+D4 can change abruptly with an atom's number of neighbours. As we scaled measured crystals' cells, this put steps of up to 23 meV per atom in the energies of some with Be, and of up to 18 meV per atom in the energies of some with Na. We didn't check this crystal or its elements' references for such a step. One could make its cell and energy wrong."], "values": {"volume_Å3_per_atom": 9.47, "density_g_per_cm3": 2.52, "formation_energy_eV_per_atom": -2.724, "band_gap_eV": 5.68, "least_direct_gap_eV": 5.68, "magnetic_order": "none"}, "structure": {"cell": {"a": 8.821, "b": 12.664, "c": 15.197, "alpha": 90, "beta": 89.99, "gamma": 69.51}, "sites": [["Na", "1a", 0, 0, 0], ["Na", "1a", 0.0056, 0.5016, 0.662], ["Na", "1a", 0.0224, 0.4344, 0.2043], ["Na", "1a", 0.0266, 0.9549, 0.5322], ["Na", "1a", 0.112, 0.5474, 0.9004], ["Na", "1a", 0.1227, 0.9876, 0.7611], ["Na", "1a", 0.1284, 0.4685, 0.4369], ["Na", "1a", 0.1829, 0.9101, 0.2982], ["Na", "1a", 0.4741, 0.0327, 0.7966], ["Na", "1a", 0.5225, 0.4871, 0.9372], ["Na", "1a", 0.5248, 0.9666, 0.2606], ["Na", "1a", 0.5266, 0.4157, 0.4022], ["Na", "1a", 0.6226, 0.0031, 0.0385], ["Na", "1a", 0.6257, 0.5154, 0.7002], ["Na", "1a", 0.6463, 0.9625, 0.5079], ["Na", "1a", 0.6553, 0.441, 0.1593], ["Be", "1a", 0.0331, 0.7968, 0.8862], ["Be", "1a", 0.0344, 0.2658, 0.0603], ["Be", "1a", 0.0434, 0.2749, 0.5505], ["Be", "1a", 0.0632, 0.7402, 0.3922], ["Be", "1a", 0.097, 0.19, 0.8885], ["Be", "1a", 0.1023, 0.6904, 0.0544], ["Be", "1a", 0.1062, 0.1517, 0.3962], ["Be", "1a", 0.1116, 0.6599, 0.5614], ["Be", "1a", 0.2875, 0.3013, 0.8055], ["Be", "1a", 0.2999, 0.7794, 0.6357], ["Be", "1a", 0.3083, 0.2554, 0.3082], ["Be", "1a", 0.3139, 0.7728, 0.1454], ["Be", "1a", 0.3304, 0.1837, 0.6451], ["Be", "1a", 0.3331, 0.7033, 0.8081], ["Be", "1a", 0.3329, 0.1802, 0.1363], ["Be", "1a", 0.3593, 0.6518, 0.3015], ["Be", "1a", 0.532, 0.2831, 0.0617], ["Be", "1a", 0.5389, 0.7928, 0.8968], ["Be", "1a", 0.545, 0.2546, 0.5545], ["Be", "1a", 0.5502, 0.7569, 0.3889], ["Be", "1a", 0.5889, 0.1939, 0.8947], ["Be", "1a", 0.6056, 0.6713, 0.051], ["Be", "1a", 0.6102, 0.6798, 0.5603], ["Be", "1a", 0.618, 0.1475, 0.3869], ["Be", "1a", 0.7897, 0.2955, 0.8105], ["Be", "1a", 0.8063, 0.7644, 0.1468], ["Be", "1a", 0.8069, 0.7883, 0.6371], ["Be", "1a", 0.815, 0.254, 0.3054], ["Be", "1a", 0.8275, 0.6999, 0.8043], ["Be", "1a", 0.8337, 0.1672, 0.1377], ["Be", "1a", 0.8349, 0.1919, 0.6467], ["Be", "1a", 0.8548, 0.6554, 0.3119], ["B", "1a", 0.0598, 0.2423, 0.7233], ["B", "1a", 0.0711, 0.7275, 0.724], ["B", "1a", 0.0778, 0.196, 0.2248], ["B", "1a", 0.0827, 0.71, 0.2237], ["B", "1a", 0.301, 0.2499, 0.9738], ["B", "1a", 0.304, 0.4856, 0.0911], ["B", "1a", 0.3107, 0.7497, 0.9756], ["B", "1a", 0.3158, 0.9887, 0.9387], ["B", "1a", 0.3181, 0.4603, 0.2587], ["B", "1a", 0.3209, 0.9741, 0.1081], ["B", "1a", 0.3288, 0.9807, 0.607], ["B", "1a", 0.3305, 0.2044, 0.4737], ["B", "1a", 0.3342, 0.7065, 0.4743], ["B", "1a", 0.3397, 0.9591, 0.4383], ["B", "1a", 0.3454, 0.4912, 0.7629], ["B", "1a", 0.3495, 0.4595, 0.5925], ["B", "1a", 0.5632, 0.7504, 0.7238], ["B", "1a", 0.5648, 0.2326, 0.7257], ["B", "1a", 0.5732, 0.2079, 0.2233], ["B", "1a", 0.5898, 0.6942, 0.2224], ["B", "1a", 0.7989, -0.004, 0.849], ["B", "1a", 0.8074, 0.2397, 0.9748], ["B", "1a", 0.8156, 0.7424, 0.9746], ["B", "1a", 0.816, 0.4743, 0.5165], ["B", "1a", 0.8178, 0.2211, 0.4738], ["B", "1a", 0.8192, 0.9898, 0.6811], ["B", "1a", 0.8203, 0.4568, 0.3513], ["B", "1a", 0.8255, 0.7218, 0.4731], ["B", "1a", 0.8342, 0.9642, 0.1815], ["B", "1a", 0.8395, 0.4917, 0.8471], ["B", "1a", 0.8428, 0.4719, 0.0152], ["B", "1a", 0.8682, 0.9486, 0.3504], ["O", "1a", 0.0037, 0.7143, 0.1459], ["O", "1a", 0.0108, 0.1778, 0.3019], ["O", "1a", 0.0155, 0.6912, 0.3011], ["O", "1a", 0.1857, 0.0207, 0.4157], ["O", "1a", 0.2008, 0.5295, 0.568], ["O", "1a", 0.2056, 0.2584, 0.7226], ["O", "1a", 0.2079, 0.562, 0.0344], ["O", "1a", 0.2122, 0.7495, 0.7227], ["O", "1a", 0.2132, 0.0611, 0.881], ["O", "1a", 0.2155, 0.2239, 0.224], ["O", "1a", 0.2172, 0.2657, 0.8964], ["O", "1a", 0.2268, 0.2417, 0.0512], ["O", "1a", 0.229, 0.7263, 0.2265], ["O", "1a", 0.2289, 0.7607, 0.8969], ["O", "1a", 0.2296, 0.7591, 0.0535], ["O", "1a", 0.2434, 0.725, 0.5501], ["O", "1a", 0.2434, 0.2259, 0.5503], ["O", "1a", 0.2446, 0.4771, 0.1758], ["O", "1a", 0.2475, 0.2108, 0.3961], ["O", "1a", 0.2477, 0.9115, 0.6298], ["O", "1a", 0.2592, 0.4315, 0.7977], ["O", "1a", 0.2582, 0.9783, 0.0228], ["O", "1a", 0.2627, 0.6936, 0.3967], ["O", "1a", 0.2885, 0.3856, 0.3148], ["O", "1a", 0.305, 0.8981, 0.1663], ["O", "1a", 0.3522, 0.0555, 0.664], ["O", "1a", 0.3843, 0.5695, 0.8108], ["O", "1a", 0.3955, 0.0478, 0.1302], ["O", "1a", 0.3954, 0.9717, 0.5224], ["O", "1a", 0.4066, 0.4689, 0.6773], ["O", "1a", 0.4111, 0.521, 0.2831], ["O", "1a", 0.445, 0.8885, 0.3805], ["O", "1a", 0.4461, 0.3829, 0.5361], ["O", "1a", 0.4553, 0.4154, 0.0687], ["O", "1a", 0.4623, 0.2369, 0.9756], ["O", "1a", 0.4686, 0.9241, 0.9155], ["O", "1a", 0.4743, 0.726, 0.9727], ["O", "1a", 0.4818, 0.7542, 0.8013], ["O", "1a", 0.4865, 0.2268, 0.8033], ["O", "1a", 0.49, 0.7045, 0.4754], ["O", "1a", 0.4892, 0.2199, 0.1465], ["O", "1a", 0.4957, 0.1803, 0.4743], ["O", "1a", 0.4987, 0.212, 0.6488], ["O", "1a", 0.4991, 0.7231, 0.6482], ["O", "1a", 0.5063, 0.184, 0.2987], ["O", "1a", 0.5101, 0.6934, 0.1452], ["O", "1a", 0.5145, 0.6929, 0.3011], ["O", "1a", 0.6905, 0.5407, 0.035], ["O", "1a", 0.6943, 0.0634, 0.9082], ["O", "1a", 0.7051, 0.2563, 0.7254], ["O", "1a", 0.7087, 0.7665, 0.7227], ["O", "1a", 0.7212, 0.2206, 0.2237], ["O", "1a", 0.7179, 0.2607, 0.8994], ["O", "1a", 0.7245, 0.0179, 0.3829], ["O", "1a", 0.7262, 0.5527, 0.5741], ["O", "1a", 0.7311, 0.2418, 0.0537], ["O", "1a", 0.734, 0.7532, 0.5482], ["O", "1a", 0.7351, 0.226, 0.3956], ["O", "1a", 0.7358, 0.7478, 0.8966], ["O", "1a", 0.7396, 0.2236, 0.5516], ["O", "1a", 0.7398, 0.7367, 0.0519], ["O", "1a", 0.7441, 0.6962, 0.2226], ["O", "1a", 0.7429, -0.0018, 0.7629], ["O", "1a", 0.7468, 0.7268, 0.3949], ["O", "1a", 0.7463, 0.8971, 0.1644], ["O", "1a", 0.7501, 0.4622, 0.4346], ["O", "1a", 0.7566, 0.4262, 0.819], ["O", "1a", 0.7983, 0.3831, 0.2918], ["O", "1a", 0.8105, 0.9114, 0.6229], ["O", "1a", 0.8468, 0.0401, 0.1212], ["O", "1a", 0.8657, 0.5685, 0.7922], ["O", "1a", 0.9006, 0.0597, 0.6612], ["O", "1a", 0.9063, 0.4803, 0.9319], ["O", "1a", 0.9066, 0.5239, 0.331], ["O", "1a", 0.9109, 0.9569, 0.2626], ["O", "1a", 0.9308, 0.3948, 0.0744], ["O", "1a", 0.9518, 0.9281, 0.8709], ["O", "1a", 0.9699, 0.4069, 0.5361], ["O", "1a", 0.9711, 0.7437, 0.9735], ["O", "1a", 0.9721, 0.2143, 0.9735], ["O", "1a", 0.9768, 0.2109, 0.4736], ["O", "1a", 0.9814, 0.873, 0.4014], ["O", "1a", 0.9827, 0.2411, 0.6456], ["O", "1a", 0.9882, 0.2275, 0.8004], ["O", "1a", 0.9917, 0.6861, 0.4748], ["O", "1a", 0.9964, 0.7268, 0.8028], ["O", "1a", 1.0009, 0.7056, 0.6489], ["O", "1a", 1.0029, 0.1936, 0.1461]], "relaxed_in": "r²SCAN+D4", "starting_structure": "a measured one from the Crystallography Open Database", "before_relaxation": {"space_group": "P1", "cell": {"a": 8.844, "b": 12.735, "c": 15.25, "alpha": 89.93, "beta": 89.99, "gamma": 69.72}, "sites": [["Na", "1a", 0, 0, 0], ["Na", "1a", 0.0025, 0.5098, 0.6592], ["Na", "1a", 0.0174, 0.4469, 0.1992], ["Na", "1a", 0.0224, 0.9625, 0.5289], ["Na", "1a", 0.1113, 0.5504, 0.8976], ["Na", "1a", 0.1203, 0.9934, 0.7582], ["Na", "1a", 0.124, 0.4772, 0.4324], ["Na", "1a", 0.1764, 0.9208, 0.2933], ["Na", "1a", 0.472, 0.0388, 0.7917], ["Na", "1a", 0.5167, 0.4963, 0.934], ["Na", "1a", 0.5195, 0.9737, 0.256], ["Na", "1a", 0.5231, 0.4264, 0.3996], ["Na", "1a", 0.6191, 0.0129, 0.0351], ["Na", "1a", 0.6266, 0.5157, 0.694], ["Na", "1a", 0.6404, 0.9753, 0.5073], ["Na", "1a", 0.6527, 0.4481, 0.1559], ["Be", "1a", 0.0294, 0.8028, 0.8827], ["Be", "1a", 0.0321, 0.2748, 0.0568], ["Be", "1a", 0.0405, 0.2827, 0.5473], ["Be", "1a", 0.0571, 0.751, 0.3886], ["Be", "1a", 0.0942, 0.1981, 0.8851], ["Be", "1a", 0.1, 0.6957, 0.051], ["Be", "1a", 0.1042, 0.1602, 0.3929], ["Be", "1a", 0.1083, 0.6684, 0.5578], ["Be", "1a", 0.2859, 0.3081, 0.802], ["Be", "1a", 0.2971, 0.7875, 0.6321], ["Be", "1a", 0.3056, 0.2641, 0.3047], ["Be", "1a", 0.3092, 0.7814, 0.1414], ["Be", "1a", 0.3294, 0.1906, 0.6412], ["Be", "1a", 0.3289, 0.7095, 0.8042], ["Be", "1a", 0.3299, 0.1873, 0.1324], ["Be", "1a", 0.3536, 0.662, 0.2982], ["Be", "1a", 0.5298, 0.2902, 0.0581], ["Be", "1a", 0.5354, 0.7984, 0.8928], ["Be", "1a", 0.5425, 0.2648, 0.5514], ["Be", "1a", 0.5459, 0.7662, 0.3854], ["Be", "1a", 0.5873, 0.201, 0.8906], ["Be", "1a", 0.6022, 0.6788, 0.0479], ["Be", "1a", 0.6065, 0.6871, 0.557], ["Be", "1a", 0.6148, 0.1574, 0.3841], ["Be", "1a", 0.7879, 0.3041, 0.8077], ["Be", "1a", 0.8017, 0.7743, 0.1429], ["Be", "1a", 0.8032, 0.7953, 0.6339], ["Be", "1a", 0.8116, 0.2641, 0.302], ["Be", "1a", 0.8241, 0.706, 0.8007], ["Be", "1a", 0.8313, 0.1758, 0.1346], ["Be", "1a", 0.8325, 0.1986, 0.643], ["Be", "1a", 0.8495, 0.6652, 0.3087], ["B", "1a", 0.0581, 0.2491, 0.7201], ["B", "1a", 0.0668, 0.736, 0.7201], ["B", "1a", 0.0751, 0.2052, 0.2217], ["B", "1a", 0.0776, 0.719, 0.2201], ["B", "1a", 0.2983, 0.2576, 0.9704], ["B", "1a", 0.3018, 0.4925, 0.0885], ["B", "1a", 0.3069, 0.7564, 0.9718], ["B", "1a", 0.3118, 0.9954, 0.9335], ["B", "1a", 0.3141, 0.4692, 0.2566], ["B", "1a", 0.3169, 0.982, 0.1032], ["B", "1a", 0.3259, 0.9886, 0.6025], ["B", "1a", 0.3265, 0.2142, 0.4708], ["B", "1a", 0.3291, 0.7163, 0.4704], ["B", "1a", 0.3363, 0.9676, 0.4331], ["B", "1a", 0.3386, 0.4991, 0.7599], ["B", "1a", 0.3451, 0.4696, 0.5889], ["B", "1a", 0.56, 0.7553, 0.7199], ["B", "1a", 0.5625, 0.241, 0.722], ["B", "1a", 0.5708, 0.2164, 0.22], ["B", "1a", 0.585, 0.7037, 0.2192], ["B", "1a", 0.7959, 0.003, 0.8471], ["B", "1a", 0.8056, 0.2468, 0.9714], ["B", "1a", 0.8122, 0.749, 0.9709], ["B", "1a", 0.8126, 0.482, 0.5125], ["B", "1a", 0.8151, 0.2298, 0.4704], ["B", "1a", 0.8161, 0.9964, 0.678], ["B", "1a", 0.8167, 0.4661, 0.3471], ["B", "1a", 0.8209, 0.7303, 0.4698], ["B", "1a", 0.83, 0.973, 0.179], ["B", "1a", 0.8353, 0.499, 0.8435], ["B", "1a", 0.8389, 0.4804, 0.0116], ["B", "1a", 0.8614, 0.9582, 0.3486], ["O", "1a", 0, 0.7215, 0.1423], ["O", "1a", 0.0072, 0.1879, 0.2985], ["O", "1a", 0.0105, 0.701, 0.2976], ["O", "1a", 0.1843, 0.0297, 0.4107], ["O", "1a", 0.1979, 0.5389, 0.5634], ["O", "1a", 0.2043, 0.2634, 0.7195], ["O", "1a", 0.2068, 0.5687, 0.0318], ["O", "1a", 0.2081, 0.7584, 0.719], ["O", "1a", 0.2094, 0.0693, 0.8768], ["O", "1a", 0.2144, 0.2308, 0.2205], ["O", "1a", 0.2153, 0.273, 0.893], ["O", "1a", 0.2244, 0.2505, 0.0481], ["O", "1a", 0.2242, 0.735, 0.2226], ["O", "1a", 0.2254, 0.768, 0.8933], ["O", "1a", 0.2256, 0.7662, 0.0497], ["O", "1a", 0.2391, 0.735, 0.5465], ["O", "1a", 0.2398, 0.2351, 0.5467], ["O", "1a", 0.2416, 0.4859, 0.1728], ["O", "1a", 0.2447, 0.2201, 0.3927], ["O", "1a", 0.2468, 0.9201, 0.6258], ["O", "1a", 0.2545, 0.4376, 0.7924], ["O", "1a", 0.2555, 0.9848, 0.0178], ["O", "1a", 0.2571, 0.7049, 0.3931], ["O", "1a", 0.285, 0.3937, 0.311], ["O", "1a", 0.2996, 0.9064, 0.1613], ["O", "1a", 0.3532, 0.0625, 0.658], ["O", "1a", 0.3751, 0.5769, 0.8082], ["O", "1a", 0.3909, 0.0552, 0.1254], ["O", "1a", 0.3922, 0.9803, 0.5174], ["O", "1a", 0.4007, 0.4792, 0.6742], ["O", "1a", 0.4037, 0.5311, 0.2819], ["O", "1a", 0.4402, 0.8964, 0.3763], ["O", "1a", 0.4438, 0.3934, 0.5339], ["O", "1a", 0.452, 0.4222, 0.0659], ["O", "1a", 0.46, 0.2443, 0.972], ["O", "1a", 0.4625, 0.9301, 0.9092], ["O", "1a", 0.4704, 0.7326, 0.9692], ["O", "1a", 0.4804, 0.7574, 0.7976], ["O", "1a", 0.4844, 0.235, 0.7996], ["O", "1a", 0.4855, 0.713, 0.4713], ["O", "1a", 0.4882, 0.2256, 0.1429], ["O", "1a", 0.4914, 0.1917, 0.4707], ["O", "1a", 0.4961, 0.2211, 0.645], ["O", "1a", 0.4957, 0.7302, 0.6441], ["O", "1a", 0.5042, 0.1928, 0.2956], ["O", "1a", 0.5056, 0.7025, 0.1416], ["O", "1a", 0.51, 0.7018, 0.2974], ["O", "1a", 0.6881, 0.5491, 0.0326], ["O", "1a", 0.69, 0.071, 0.9044], ["O", "1a", 0.7025, 0.2645, 0.7218], ["O", "1a", 0.7059, 0.7716, 0.7191], ["O", "1a", 0.7174, 0.2304, 0.22], ["O", "1a", 0.7169, 0.267, 0.8955], ["O", "1a", 0.72, 0.0286, 0.382], ["O", "1a", 0.722, 0.5607, 0.5693], ["O", "1a", 0.7288, 0.2491, 0.05], ["O", "1a", 0.7309, 0.7604, 0.5451], ["O", "1a", 0.7321, 0.2351, 0.3921], ["O", "1a", 0.7324, 0.755, 0.8931], ["O", "1a", 0.7364, 0.2334, 0.5482], ["O", "1a", 0.7355, 0.7455, 0.0484], ["O", "1a", 0.7384, 0.7074, 0.2192], ["O", "1a", 0.7413, 0.0055, 0.7604], ["O", "1a", 0.7425, 0.7351, 0.3914], ["O", "1a", 0.745, 0.9058, 0.1601], ["O", "1a", 0.7489, 0.4701, 0.4306], ["O", "1a", 0.753, 0.4337, 0.8154], ["O", "1a", 0.7941, 0.3926, 0.2882], ["O", "1a", 0.806, 0.9188, 0.6212], ["O", "1a", 0.8453, 0.0487, 0.1197], ["O", "1a", 0.8631, 0.5754, 0.7892], ["O", "1a", 0.8957, 0.0671, 0.6572], ["O", "1a", 0.9011, 0.4884, 0.9285], ["O", "1a", 0.9014, 0.5335, 0.3259], ["O", "1a", 0.903, 0.9671, 0.2608], ["O", "1a", 0.9279, 0.4038, 0.0701], ["O", "1a", 0.9465, 0.9344, 0.8699], ["O", "1a", 0.9655, 0.4145, 0.534], ["O", "1a", 0.9684, 0.7486, 0.9699], ["O", "1a", 0.9691, 0.2234, 0.9701], ["O", "1a", 0.9747, 0.2181, 0.4702], ["O", "1a", 0.9746, 0.883, 0.3982], ["O", "1a", 0.9812, 0.247, 0.6426], ["O", "1a", 0.9853, 0.236, 0.7972], ["O", "1a", 0.9874, 0.6957, 0.471], ["O", "1a", 0.9923, 0.7348, 0.799], ["O", "1a", 0.9978, 0.714, 0.645], ["O", "1a", 0.9995, 0.2037, 0.1427]]}}, "measured": ["The calculation began from the structure of COD 4121298 (Journal of the American Chemical Society, 2013, doi:10.1021/ja410543w)."], "notes_on_the_results": {"notes": ["Relaxed Na₂Be₄(B₂O₅)(BO₃)₂: space group P1, 168 atoms in the primitive cell, 9.47 Å³ per atom, 2.52 g/cm³", "Neighbours: Na1 has 7 O (3 at 2.22 to 2.27 and 4 at 2.67 to 3.12 Å) and 2 Be at 2.97 and 3.03 Å [2 more O at 3.25 to 3.31 Å]. Na2 has 7 O at 2.33 to 3.11 Å and 1 Be at 2.92 Å [2 more O at 3.38 to 3.42 Å]. Na3 has 6 O (3 at 2.25 to 2.29 and 3 at 2.63 to 2.77 Å) [1 more O at 3.24 Å]. Na4 has 6 O (5 at 2.34 to 2.57 and 1 at 2.88 Å) [2 more O at 3.24 to 3.34 Å]. Na5 has 7 O (3 at 2.22 to 2.31 and 4 at 2.60 to 2.86 Å) [1 more O at 3.21 Å]. Na6 has 7 O (4 at 2.31 to 2.53 and 3 at 2.87 to 2.91 Å) [2 more O at 3.31 to 3.39 Å]. Na7 has 7 O (5 at 2.31 to 2.66 and 2 at 3.03 to 3.12 Å) and 1 Be at 3.04 Å [3 more O at 3.35 to 3.37 Å]. Na8 has 6 O at 2.26 to 2.56 Å [1 more O at 2.98 Å]. Na9 has 6 O at 2.26 to 2.71 Å [2 more O at 3.21 to 3.26 Å]. Na10 has 7 O at 2.32 to 2.99 Å [3 more O at 3.36 to 3.44 Å]. Na11 has 6 O (3 at 2.30 to 2.35 and 3 at 2.76 to 2.79 Å) [2 more O at 3.34 to 3.37 Å]. Na12 has 5 O at 2.24 to 2.62 Å [1 more O at 2.83 Å]. Na13 has 6 O at 2.29 to 2.96 Å [1 more O at 3.06 Å]. Na14 has 7 O (3 at 2.23 to 2.24 and 4 at 2.60 to 3.13 Å) and 2 Be at 2.95 and 3.14 Å [1 more O at 3.23 Å]. Na15 has 5 O (3 at 2.19 to 2.22 and 2 at 2.56 to 2.66 Å) [1 more O at 2.99 Å]. Na16 has 8 O at 2.35 to 3.01 Å and 1 Be at 2.98 Å [3 more O at 3.50 to 3.59 Å]. Be1 to Be32 have 4 O at 1.56 to 1.69 Å [BeO₄ tetrahedron, angles 104 to 118°]. B1 to B32 have 3 O at 1.35 to 1.41 Å. O1 to O3, O11, O12, O14, O17, O23, O38, O40, O41, O43, O47, O51, O59 to O62, O64, O81, O83 and O88 have 1 B at 1.36 to 1.38 Å and 2 Be at 1.61 to 1.67 Å. O4, O25, O26, O31, O36, O54, O55, O67 to O69 and O76 have 1 B at 1.35 to 1.36 Å, 1 Be at 1.58 to 1.60 Å and 2 Na (1 at 2.22 to 2.35 and 1 at 2.56 to 2.87 Å). O5, O9, O20, O28, O32, O34, O48, O65, O72, O74, O77, O78 and O82 have 1 B at 1.35 to 1.36 Å, 1 Be at 1.56 to 1.60 Å and 2 Na at 2.27 to 2.56 Å. O6, O8, O15, O16, O19, O35, O37, O46, O50, O52, O53, O56 and O84 have 1 B at 1.36 to 1.38 Å, 2 Be at 1.61 to 1.67 Å and 1 Na at 2.82 to 3.13 Å. O7, O21 and O33 have 1 B at 1.35 Å, 1 Be at 1.58 to 1.60 Å and 2 Na (1 at 2.22 to 2.24 and 1 at 2.94 to 3.03 Å). O10, O13, O39, O42, O44, O45, O57, O79, O80 and O85 to O87 have 1 B at 1.37 to 1.38 Å, 2 Be at 1.62 to 1.69 Å and 1 Na at 2.47 to 2.76 Å. O18, O22, O29, O30, O63, O66, O73 and O75 have 2 B at 1.39 to 1.41 Å (128 to 138° apart) and 1 Na at 2.19 to 2.33 Å. O24 has 1 B at 1.36 Å, 1 Be at 1.60 Å and 3 Na (1 at 2.35, 1 at 2.62 and 1 at 2.77 Å). O27, O49 and O71 have 1 B at 1.36 to 1.37 Å, 1 Be at 1.59 to 1.60 Å and 3 Na (1 at 2.29 to 2.33 and 2 at 2.61 to 2.89 Å). O58 has 1 B at 1.38 Å, 2 Be at 1.64 and 1.67 Å and 1 Na at 2.46 Å. O70 has 1 B at 1.36 Å, 1 Be at 1.59 Å and 2 Na at 2.24 and 2.52 Å. The shortest Be–Be distance is 2.72 Å, Na–B 2.73 Å, Na–Be 2.89 Å and Na–Na 3.28 Å.", "DFT ends in this structure both from the starting structure and from a learned potential's guess.", "Formation energy: −2.724 eV per atom, from bcc Na (space group Im-3m), hcp Be (space group P6_3/mmc), α-rhombohedral B (space group R-3m) and O₂ molecules.", "Magnetism: no moments survive from a start with parallel spins.", "Band gap (r²SCAN+D4): 5.68 eV, direct, at Γ."]}, "run_times": {"this_calculation": ["The learned potential PET-MAD, first guess at the structure, which DFT may not use (168 atoms): 5.6 min on 4 vCPUs (AMD EPYC).", "r²SCAN+D4 single point, 3 runs (168 atoms): from 2.8 min (8 k-points, spin-polarised) to 3.7 min (32 k-points) on 16 vCPUs (Intel Xeon), summing to 9.5 min.", "r²SCAN+D4 relaxation, 2 runs (168 atoms): 92 s (6 k-points, 5 steps) and 1.9 min (8 k-points, 6 steps) on 16 vCPUs (Intel Xeon).", "r²SCAN+D4 single point with band energies, 2 runs (168 atoms, 8 k-points): 1.8 min (bands at 15 k-points) and 3.1 min (bands at 44 k-points) on 16 vCPUs (AMD EPYC).", "Together these used 5.1 vCPU-hours."]}}